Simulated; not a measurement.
{"material": "amorphous Al₃₆B₂₅Si₂₂Ge₁₇ oxide", "nominal_atomic_percent": {"Al": 13.36, "B": 9.28, "Ge": 6.31, "O": 62.89, "Si": 8.16}, "how_its_cells_were_made": "The learned potential PET-MAD-S 1.6 cooled 6 melts of about 98 atoms (starting temperature 3800 to 4400 K) at 100 to 120 K/ps, with its pressure corrected to DFT's, to 45% of their starting temperature, and then to 300 K in a few ps. VASP, in r²SCAN+rVV10 without spin, then relaxed each glass's atoms and volume at 0 K. Springs kept the hot anions from pairing. So fast a quench leaves more disorder than a real glass has, and the composition may really crystallise or unmix.", "cell": "Number 5 of 6. One cell's values scatter about the glass's.", "atoms_in_the_cell": {"Al": 13, "B": 9, "Ge": 6, "O": 61, "Si": 8}, "structure": {"method": "A learned potential's quench, last relaxed in r²SCAN+rVV10 by our DFT code.", "cubic_cell_side_angstrom": 10.693, "positions_angstrom": {"Al": [[1.91, 3.45, 2.93], [4.12, 5.18, 6.57], [4.37, 0.23, 5.08], [4.22, 7.64, 5.38], [1.51, 2.69, 8.58], [0.02, 5.11, 1.9], [1.14, 6.55, 4.18], [9.26, 0.64, 2.97], [2.01, 1.71, 0.58], [8.24, 10.06, 0.77], [2.74, 7.59, 8.27], [7.9, 5.57, 3.69], [1.51, 9.57, 10.16]], "B": [[4.76, 2.89, 2.25], [0.19, 7.19, 10.55], [6.72, 0.65, 6.92], [8.67, 5.2, 6.49], [1.5, 0.67, 3.25], [10.01, 0.1, 8.95], [0.67, 9.53, 7.4], [5.01, 8.24, 9.7], [9.63, 3.33, 2.94]], "Ge": [[5.32, 6.07, 0.67], [6.13, 0.46, 2.55], [9.61, 2.03, 10.51], [6.8, 9.43, 4.69], [0.75, 5.36, 7.33], [2.08, 9.28, 5.04]], "O": [[10.1, 7.51, 9.42], [10.55, 6.06, 0.54], [4.72, 2.89, 0.89], [8.48, 5.7, 5.31], [1.63, 6.3, 8.45], [1.18, 8.03, 0.21], [3.68, 8.07, 9.63], [7.9, 7.86, 7.91], [2.32, 3.58, 1.07], [10.56, 7.59, 3.59], [9.22, 4.68, 2.89], [4.7, 6.29, 2.29], [6.39, 4.74, 3.64], [5.48, 2.01, 2.95], [7.44, 10.49, 7.67], [5.58, 4.49, 7.1], [2.06, 1.58, 2.38], [8.85, 3.57, 0.13], [4.02, 3.83, 3.02], [8.02, 7.09, 2.85], [8.16, 4.07, 7.03], [9.08, 9.42, 2.21], [3.02, 2.85, 9.52], [2.84, 4.03, 6.73], [1.74, 2.92, 4.6], [1.66, 9.12, 8.28], [6.78, 3.49, 9.21], [0.93, 5.79, 5.7], [3.8, 6.92, 6.98], [3.67, 9.42, 5.84], [2.48, 0.15, 0.07], [4.11, 5.22, 10.4], [6.57, 1.96, 7.08], [3.9, 1.78, 5.6], [5.89, 7.99, 5.02], [2.54, 7.71, 4.39], [9.03, 2.33, 3.51], [6.54, 10.52, 1.04], [0.12, 3.28, 2.17], [1.76, 1.74, 7.14], [9.19, 1.23, 9.02], [8.11, 9.37, 9.94], [0.36, 3.89, 8.1], [0.73, 9.14, 6.07], [5.79, 7.55, 10.63], [8.48, 8.88, 4.73], [0.24, 0.3, 3.37], [2.46, 10.67, 4.04], [8.06, 5.77, 9.48], [5.67, 9.04, 8.81], [9.58, 5.96, 7.37], [7.54, 0.24, 3.62], [9.04, 0.98, 1.14], [6.07, 0.03, 5.82], [1.42, 5.28, 2.99], [6.68, 4.96, 0.77], [4.26, 5.79, 4.85], [10.27, 10.26, 7.71], [0.64, 2.24, 10.21], [10.62, 10.35, 10.06], [5.17, 10.12, 3.63]], "Si": [[4.9, 5.19, 3.48], [9.08, 8.19, 3.34], [3.57, 3.75, 0.04], [7.6, 4.43, 10.23], [6.73, 3.5, 7.57], [2.54, 2.58, 5.97], [8.9, 6.82, 8.63], [7.27, 9.19, 8.61]]}}, "density": {"method": "The volume that VASP's r²SCAN+rVV10 gave after the learned potential's quench.", "known_error": "It was 4% from the measured density (root mean square) in 45 oxide glasses and dense films.", "g_per_cm3": 2.83}, "thermal_conductivity": {"method": "Calculated by the harmonic theory of Allen and Feldman, in r²SCAN+rVV10 without spin, by our plane-wave PAW DFT code. That relaxed the cell's atoms again at its volume, to 0.003 eV/Å, and found its force constants by perturbation theory, at 500 eV and Γ. They were interpolated to 4×4×4 wavevectors, with the long-ranged forces of the Born charges. A mode's diffusivity sums its couplings to the others by the heat flux, and we gave that sum's delta function a Gaussian's standard deviation of 1.6 meV, which is four spacings of the lower half of the modes. The modes have Bose–Einstein statistics, and the structure is frozen at every temperature. Anharmonicity, the long free paths of sound waves, any electrons' heat and a film's interfaces are left out.", "known_error": "It usually reads low, and it failed its check on films. For about 55 bulk oxide glasses at room temperature, it gave a median 0.8 of the measured value, and 0.65 to 1.1 for eight in ten. About a quarter of those were measured as diffusivities, which we multiplied by our own heat capacities. For 19 oxide and nitride films the median was 0.8 too, but that range was 0.5 to 1.6, and it predicted the changes between one laboratory's films no better than assuming none. In–Zn and In–Ga–Zn oxides read 0.45 to 0.75, and no oxide of Hf or Zr could be checked. Other temperatures are nearly unchecked, and the cold values can be much lower still, as Si₃N₄'s was at 100 K.", "at_300_k_w_per_m_k": 0.789, "along_x_y_and_z_at_300_k_w_per_m_k": [0.718, 0.925, 0.724], "by_temperature_w_per_m_k": {"100 K": 0.397, "150 K": 0.55, "200 K": 0.656, "250 K": 0.733, "300 K": 0.789, "400 K": 0.864, "500 K": 0.909, "600 K": 0.938}}, "dielectric_response": {"method": "Perturbation theory in r²SCAN+rVV10 by our DFT code, on a shifted 2×2×2 mesh, with the ions' part from the harmonic modes at Γ. One soft mode can dominate that part in a cell.", "known_error": "These weren't themselves checked against measurements. In 356 oxide cells both constants were a median 2% above those of a method in VASP, whose static constant erred by about 25% against measured oxides. That one was 1.6 to 1.8 times too high for five of nine films with much La or Zr, and only 0.4 to 0.6 of the four highest measured constants, those of Nb₂O₅, SrTa₂O₆, LaLuO₃ and a bismuth borate.", "electronic_dielectric_constant": 2.51, "static_dielectric_constant": 6.15, "mean_born_charges_e": {"Al": 2.79, "B": 2.22, "Ge": 3.19, "O": -1.66, "Si": 3.24}}, "run_times": ["r²SCAN+rVV10 relaxation, perturbation theory with a field and Allen–Feldman sums in our DFT code (97 atoms): 420 s on 16 vCPUs (AMD EPYC)."]}